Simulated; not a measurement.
{"formula": "CdTe", "space_group": "P6_3mc", "property": "Seebeck coefficient against doping and temperature", "of": {"carriers": "holes"}, "method": {"name": "Boltzmann equation at a constant relaxation time, on HSE06's bands with spin–orbit coupling, as our own script fitted them to its levels and r²SCAN's", "program": "The DFT code and BoltzTraP2 26.3.1"}, "notes": ["BoltzTraP2 interpolated the bands from 62 k-points that symmetry leaves distinct, and misses further points near the edges by about 2 meV.", "Each mass is that of one parabolic band with as many holes and the same conductivity or Seebeck coefficient.", "The values without an axis are for grains of all orientations side by side.", "While one sign of carrier conducts, the coefficient depends on how the relaxation time changes with energy, and not on its length. The second set of values has scattering in proportion to the density of states, which in doped crystals missed measurements by more, nearly always falling short, and sometimes had the wrong sign.", "The highest power factor is sought among the dopings of 10¹⁷ to 10²¹ per cm³ that give the coefficient the carriers' own sign, and leave the Fermi level within 0.5 eV of the gap.", "Doping only moves the Fermi level in the static crystal's bands, which is crude at 10²¹ per cm³. Phonon drag and polarons are left out, and whether the crystal can be so doped or so heated isn't calculated.", "The remaining notes are on the crystal's structure and ground state.", "The gap in r²SCAN+rVV10 is typically 20 to 30% too narrow, by our tests.", "With spin–orbit coupling a gap in r²SCAN+rVV10 is usually too narrow, so it needn't be nearer the real one than the gap without."], "caution": "Some of these results are doubtful; see the notes after them.", "values": {"net_doping_per_cm3": [1e+18, 1e+19, 1e+20, 1e+21], "seebeck_coefficient_microvolt_per_K": {"300 K": [454, 267, 112, 28], "600 K": [563, 367, 183, 56], "900 K": [620, 423, 232, 82]}, "seebeck_coefficient_with_scattering_by_density_of_states_microvolt_per_K": {"300 K": [351, 178, 74, 12], "600 K": [486, 294, 131, 25], "900 K": [549, 356, 175, 39]}, "seebeck_coefficient_by_axis_microvolt_per_K": {"a": {"300 K": [441, 256, 108, 28], "600 K": [557, 361, 180, 56], "900 K": [617, 420, 230, 84]}, "c": {"300 K": [493, 298, 119, 29], "600 K": [578, 380, 189, 56], "900 K": [628, 430, 236, 80]}}, "conductivity_over_relaxation_time_1e18_per_ohm_m_s": {"300 K": [0.045, 0.43, 4.1, 35], "600 K": [0.041, 0.41, 4.0, 35], "900 K": [0.039, 0.39, 3.9, 34]}, "conductivity_over_relaxation_time_by_axis_1e18_per_ohm_m_s": {"a": {"300 K": [0.05, 0.47, 4.2, 35], "600 K": [0.043, 0.42, 4.0, 34], "900 K": [0.04, 0.4, 3.9, 33]}, "c": {"300 K": [0.034, 0.35, 4.0, 36], "600 K": [0.038, 0.38, 3.9, 36], "900 K": [0.038, 0.38, 3.8, 34]}}, "undoped_seebeck_coefficient_microvolt_per_K": {"900 K": -532}, "undoped_seebeck_coefficient_with_scattering_by_density_of_states_microvolt_per_K": {"900 K": -742}, "undoped_seebeck_coefficient_by_axis_microvolt_per_K": {"a": {"900 K": -514}, "c": {"900 K": -562}}, "undoped_conductivity_over_relaxation_time_1e18_per_ohm_m_s": {"900 K": 0.0011}, "undoped_conductivity_over_relaxation_time_by_axis_1e18_per_ohm_m_s": {"a": {"900 K": 0.0011}, "c": {"900 K": 0.0012}}, "undoped_carriers_of_each_sign_per_cm3": {"900 K": 4200000000000000.0}, "fermi_level_below_the_valence_band_top_eV": {"300 K": [-0.06, 0.0, 0.1, 0.39], "600 K": [-0.19, -0.07, 0.07, 0.38], "900 K": [-0.35, -0.17, 0.03, 0.37]}, "conductivity_mass_in_electron_masses": {"300 K": [0.63, 0.65, 0.68, 0.8], "600 K": [0.68, 0.69, 0.7, 0.81], "900 K": [0.71, 0.72, 0.73, 0.83]}, "seebeck_mass_in_electron_masses": {"300 K": [0.74, 0.78, 0.89, 0.94], "600 K": [0.86, 0.86, 0.89, 0.95], "900 K": [0.89, 0.89, 0.91, 0.96]}, "highest_power_factor_over_relaxation_time_1e10_W_per_m_K2_s": {"300 K": 5.2, "600 K": 14, "900 K": 26}, "doping_at_that_power_factor_per_cm3": {"300 K": 8e+19, "600 K": 2e+20, "900 K": 4e+20}, "seebeck_coefficient_at_that_power_factor_microvolt_per_K": {"300 K": 123, "600 K": 133, "900 K": 135}, "gap_of_these_bands_eV": 1.32}, "structure": {"cell": {"a": 4.605, "c": 7.55}, "sites": [["Cd", "2b", "1/3", "2/3", 0], ["Te", "2b", "1/3", "2/3", 0.3742]], "relaxed_in": "r²SCAN+rVV10", "starting_structure": "a calculated one from the Materials Project"}, "ground_state": {"method": "r²SCAN+rVV10", "program": "dft", "energy_above_hull_meV_per_atom": 0, "magnetic_order": "none"}, "notes_on_the_results": {"notes": ["The bands are r²SCAN's, corrected by a fit to HSE06's own levels at 44 k-points. Near the edges the fit misses a point that is left out of it by about 1 meV, on average.", "The bands have a gap of 1.32 eV, against a gap of 1.01 eV in r²SCAN with spin–orbit coupling.", "Within 0.3 eV of their top, the valence bands have maxima at Γ (one valley) and at Γ (one valley, 0.04 eV lower).", "The undoped values hang on the gap, and the coefficient above all on the assumption that electrons and holes have the same relaxation time. At 900 K they hold only for a perfect crystal, since a real one's defects can outnumber so few carriers. At 300 and 600 K the gap is too wide for the sums to give them."], "on_the_method": {"known_error": "In our only tests with gaps over 1 eV in r²SCAN, on three oxides and TiCoSb, whose gaps reach 2.2 eV, it fell short of all 14 measured coefficients, typically by a third."}}, "run_times": {"this_property": ["r²SCAN single point, 2 runs (4 atoms): 6 s (75 k-points) and 7 s (320 k-points) on 4 vCPUs (AMD EPYC).", "r²SCAN single point with band energies, 2 runs (4 atoms, 75 k-points): 6 s (bands at 3 k-points) and 10 s (bands at 60 k-points) on 4 vCPUs (AMD EPYC).", "r²SCAN+SOC single point with band energies, 5 runs (4 atoms, 75 k-points): from 13 s (bands at 3 k-points) to 27 s (bands at 30 k-points) on 4 vCPUs (Intel Xeon), summing to 1.7 min.", "Gaussian-process model of a hybrid's correction to the bands, 3 runs: 1 to 2 s each on 4 vCPUs (AMD EPYC), summing to 4 s.", "HSE06+SOC single point with band energies, 2 runs (4 atoms, 48 k-points, light settings): 1.7 min (bands at 20 k-points) and 1.7 min (bands at 16 k-points) on 16 vCPUs (AMD EPYC).", "BoltzTraP2, band interpolation and Boltzmann transport (4 atoms, 12 bands, 62 irreducible k-points): 10 s on 4 vCPUs (AMD EPYC).", "BoltzTraP2, band interpolation and search for valleys (4 atoms, 12 bands, 62 irreducible k-points): 8 s on 4 vCPUs (AMD EPYC).", "Together these used 64 vCPU-minutes."]}}